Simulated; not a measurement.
{"formula": "Fe2Al5", "space_group": "P6_3/mmc", "property": "shifts of the vibrations at Γ with pressure", "method": {"name": "harmonic modes at Γ, from force constants by displacements in r²SCAN, in cells with 2% less and more volume, with the shape and atoms relaxed, in the same magnetic order", "program": "The DFT code, with our own scripts for the modes and their slopes", "known_error": "In our only test on a metal, Sb, the slope was nearly twice the measured one, while in 14 insulators without moments, half of 62 measured slopes, all under 10 cm⁻¹ per GPa, were met within 0.4."}, "notes": ["A Grüneisen parameter is −d ln ν/d ln V, and a slope is that times the frequency over the bulk modulus, both at zero pressure and 0 K.", "In our tests, two codes' Grüneisen parameters differed by up to 0.15 for lines above 170 cm⁻¹, and mostly by up to 0.4 for those from 90 to 150, and none under 90 was compared. For a line near 90 cm⁻¹ that pressure softens fast, they were −5.9 and −4.4.", "In our tests on 20 non-magnetic metals in r²SCAN, 1.5 times the k-points along each axis changed the highest line's Grüneisen parameter by 3% or less in 18, and by 10 and 14% in the other two.", "The k-points can move a metal's low modes far: in our tests a denser mesh raised one by half in one metal, and made a large imaginary one real in another.", "The remaining notes are on the crystal's structure and ground state.", "r²SCAN puts the magnetic metals Cr, Fe and Co too low in energy beside many of their compounds, so one that has been made can seem unstable, most of all where that element is among its competing phases.", "r²SCAN can give a metal moments that are too large, or that the real one lacks, and can choose the wrong order."], "caution": "Some of these results are doubtful; see the notes after them.", "values": {"highest_mode_slope_cm-1_per_GPa": 5.7, "highest_mode_gruneisen_parameter": 1.55, "least_gruneisen_parameter_of_modes_from_50_cm-1": -0.4, "modes": [{"frequency_cm-1": 124, "symmetry": "E2g", "allowed_in": "Raman", "gruneisen_parameter": -0.4, "slope_cm-1_per_GPa": -0.4, "kinetic_energy_and_motion": "Fe 72%, Al 28%"}, {"frequency_cm-1": 145, "symmetry": "B2u", "allowed_in": "neither Raman nor infrared", "gruneisen_parameter": 2.3, "slope_cm-1_per_GPa": 2.8, "kinetic_energy_and_motion": "Fe 61%, Al 39%"}, {"frequency_cm-1": 151, "symmetry": "E2u", "allowed_in": "neither Raman nor infrared", "gruneisen_parameter": 1.6, "slope_cm-1_per_GPa": 2.0, "kinetic_energy_and_motion": "Al 95%"}, {"frequency_cm-1": 153, "symmetry": "E1u", "allowed_in": "infrared", "gruneisen_parameter": 0.3, "slope_cm-1_per_GPa": 0.4, "kinetic_energy_and_motion": "Al 56%, Fe 44%"}, {"frequency_cm-1": 155, "symmetry": "A1g", "allowed_in": "Raman", "gruneisen_parameter": 2.1, "slope_cm-1_per_GPa": 2.7, "kinetic_energy_and_motion": "Al 94%"}, {"frequency_cm-1": 160, "symmetry": "B1u", "allowed_in": "neither Raman nor infrared", "gruneisen_parameter": 0.8, "slope_cm-1_per_GPa": 1.1, "kinetic_energy_and_motion": "Fe 84%, Al 16%"}, {"frequency_cm-1": 168, "symmetry": "E2g", "allowed_in": "Raman", "gruneisen_parameter": 1.2, "slope_cm-1_per_GPa": 1.6, "kinetic_energy_and_motion": "Fe 72%, Al 28%"}, {"frequency_cm-1": 170, "symmetry": "A2g", "allowed_in": "neither Raman nor infrared", "gruneisen_parameter": 0.65, "slope_cm-1_per_GPa": 0.9, "kinetic_energy_and_motion": "Fe 88%"}, {"frequency_cm-1": 174, "symmetry": "E2g", "allowed_in": "Raman", "gruneisen_parameter": 1.42, "slope_cm-1_per_GPa": 2.1, "kinetic_energy_and_motion": "Al 62%, Fe 38%"}, {"frequency_cm-1": 179, "symmetry": "A2u", "allowed_in": "infrared", "gruneisen_parameter": 1.45, "slope_cm-1_per_GPa": 2.2, "kinetic_energy_and_motion": "Al 56%, Fe 44%"}, {"frequency_cm-1": 181, "symmetry": "E1g", "allowed_in": "Raman", "gruneisen_parameter": 1.16, "slope_cm-1_per_GPa": 1.8, "kinetic_energy_and_motion": "Al 99%"}, {"frequency_cm-1": 189, "symmetry": "E1u", "allowed_in": "infrared", "gruneisen_parameter": 1.68, "slope_cm-1_per_GPa": 2.7, "kinetic_energy_and_motion": "Fe 64%, Al 36%"}, {"frequency_cm-1": 194, "symmetry": "B1g", "allowed_in": "neither Raman nor infrared", "gruneisen_parameter": 1.41, "slope_cm-1_per_GPa": 2.3, "kinetic_energy_and_motion": "Al 89%"}, {"frequency_cm-1": 194, "symmetry": "A2g", "allowed_in": "neither Raman nor infrared", "gruneisen_parameter": 1.22, "slope_cm-1_per_GPa": 2.0, "kinetic_energy_and_motion": "Al 99%"}, {"frequency_cm-1": 195, "symmetry": "E1g", "allowed_in": "Raman", "gruneisen_parameter": 1.5, "slope_cm-1_per_GPa": 2.5, "kinetic_energy_and_motion": "Al 68%, Fe 32%"}, {"frequency_cm-1": 202, "symmetry": "B2g", "allowed_in": "neither Raman nor infrared", "gruneisen_parameter": 1.17, "slope_cm-1_per_GPa": 2.0, "kinetic_energy_and_motion": "Al 100%"}, {"frequency_cm-1": 202, "symmetry": "E1u", "allowed_in": "infrared", "gruneisen_parameter": 1.26, "slope_cm-1_per_GPa": 2.1, "kinetic_energy_and_motion": "Fe 64%, Al 36%"}, {"frequency_cm-1": 203, "symmetry": "E2g", "allowed_in": "Raman", "gruneisen_parameter": 1.41, "slope_cm-1_per_GPa": 2.4, "kinetic_energy_and_motion": "Al 83%, Fe 17%"}, {"frequency_cm-1": 208, "symmetry": "E2u", "allowed_in": "neither Raman nor infrared", "gruneisen_parameter": 1.98, "slope_cm-1_per_GPa": 3.5, "kinetic_energy_and_motion": "Al 93%"}, {"frequency_cm-1": 210, "symmetry": "B1g", "allowed_in": "neither Raman nor infrared", "gruneisen_parameter": 0.84, "slope_cm-1_per_GPa": 1.5, "kinetic_energy_and_motion": "Fe 58%, Al 42%"}, {"frequency_cm-1": 216, "symmetry": "B2u", "allowed_in": "neither Raman nor infrared", "gruneisen_parameter": 2.04, "slope_cm-1_per_GPa": 3.7, "kinetic_energy_and_motion": "Al 92%"}, {"frequency_cm-1": 225, "symmetry": "E1u", "allowed_in": "infrared", "gruneisen_parameter": 1.65, "slope_cm-1_per_GPa": 3.1, "kinetic_energy_and_motion": "Al 66%, Fe 34%"}, {"frequency_cm-1": 229, "symmetry": "E1g", "allowed_in": "Raman", "gruneisen_parameter": 1.7, "slope_cm-1_per_GPa": 3.3, "kinetic_energy_and_motion": "Fe 65%, Al 35%"}, {"frequency_cm-1": 236, "symmetry": "A2u", "allowed_in": "infrared", "gruneisen_parameter": 1.06, "slope_cm-1_per_GPa": 2.1, "kinetic_energy_and_motion": "Fe 51%, Al 49%"}, {"frequency_cm-1": 237, "symmetry": "E2u", "allowed_in": "neither Raman nor infrared", "gruneisen_parameter": 1.53, "slope_cm-1_per_GPa": 3.1, "kinetic_energy_and_motion": "Fe 80%, Al 20%"}, {"frequency_cm-1": 242, "symmetry": "A1g", "allowed_in": "Raman", "gruneisen_parameter": 1.94, "slope_cm-1_per_GPa": 4.0, "kinetic_energy_and_motion": "Fe 94%"}, {"frequency_cm-1": 243, "symmetry": "E2g", "allowed_in": "Raman", "gruneisen_parameter": 1.88, "slope_cm-1_per_GPa": 3.9, "kinetic_energy_and_motion": "Fe 60%, Al 40%"}, {"frequency_cm-1": 247, "symmetry": "B1g", "allowed_in": "neither Raman nor infrared", "gruneisen_parameter": 1.83, "slope_cm-1_per_GPa": 3.8, "kinetic_energy_and_motion": "Al 75%, Fe 25%"}, {"frequency_cm-1": 250, "symmetry": "E2u", "allowed_in": "neither Raman nor infrared", "gruneisen_parameter": 1.19, "slope_cm-1_per_GPa": 2.5, "kinetic_energy_and_motion": "Al 95%"}, {"frequency_cm-1": 255, "symmetry": "B2u", "allowed_in": "neither Raman nor infrared", "gruneisen_parameter": 2.09, "slope_cm-1_per_GPa": 4.5, "kinetic_energy_and_motion": "Al 100%"}, {"frequency_cm-1": 260, "symmetry": "B1g", "allowed_in": "neither Raman nor infrared", "gruneisen_parameter": 1.44, "slope_cm-1_per_GPa": 3.2, "kinetic_energy_and_motion": "Fe 82%, Al 18%"}, {"frequency_cm-1": 274, "symmetry": "A1g", "allowed_in": "Raman", "gruneisen_parameter": 1.93, "slope_cm-1_per_GPa": 4.5, "kinetic_energy_and_motion": "Al 100%"}, {"frequency_cm-1": 280, "symmetry": "E1u", "allowed_in": "infrared", "gruneisen_parameter": 1.32, "slope_cm-1_per_GPa": 3.1, "kinetic_energy_and_motion": "Al 93%"}, {"frequency_cm-1": 284, "symmetry": "A2u", "allowed_in": "infrared", "gruneisen_parameter": 1.69, "slope_cm-1_per_GPa": 4.0, "kinetic_energy_and_motion": "Al 92%"}, {"frequency_cm-1": 295, "symmetry": "B1u", "allowed_in": "neither Raman nor infrared", "gruneisen_parameter": 1.52, "slope_cm-1_per_GPa": 3.8, "kinetic_energy_and_motion": "Al 91%"}, {"frequency_cm-1": 312, "symmetry": "E1g", "allowed_in": "Raman", "gruneisen_parameter": 1.65, "slope_cm-1_per_GPa": 4.3, "kinetic_energy_and_motion": "Al 100%"}, {"frequency_cm-1": 317, "symmetry": "E2g", "allowed_in": "Raman", "gruneisen_parameter": 1.4, "slope_cm-1_per_GPa": 3.8, "kinetic_energy_and_motion": "Al 94%"}, {"frequency_cm-1": 319, "symmetry": "E2u", "allowed_in": "neither Raman nor infrared", "gruneisen_parameter": 1.41, "slope_cm-1_per_GPa": 3.8, "kinetic_energy_and_motion": "Al 98%"}, {"frequency_cm-1": 321, "symmetry": "A1u", "allowed_in": "neither Raman nor infrared", "gruneisen_parameter": 1.55, "slope_cm-1_per_GPa": 4.2, "kinetic_energy_and_motion": "Al 100%"}, {"frequency_cm-1": 331, "symmetry": "B2u", "allowed_in": "neither Raman nor infrared", "gruneisen_parameter": 1.79, "slope_cm-1_per_GPa": 5.0, "kinetic_energy_and_motion": "Al 80%, Fe 20%"}, {"frequency_cm-1": 341, "symmetry": "E1u", "allowed_in": "infrared", "gruneisen_parameter": 1.5, "slope_cm-1_per_GPa": 4.3, "kinetic_energy_and_motion": "Al 78%, Fe 22%"}, {"frequency_cm-1": 354, "symmetry": "E2g", "allowed_in": "Raman", "gruneisen_parameter": 1.65, "slope_cm-1_per_GPa": 4.9, "kinetic_energy_and_motion": "Al 82%, Fe 18%"}, {"frequency_cm-1": 357, "symmetry": "A2g", "allowed_in": "neither Raman nor infrared", "gruneisen_parameter": 1.59, "slope_cm-1_per_GPa": 4.8, "kinetic_energy_and_motion": "Al 89%"}, {"frequency_cm-1": 360, "symmetry": "E1g", "allowed_in": "Raman", "gruneisen_parameter": 1.5, "slope_cm-1_per_GPa": 4.6, "kinetic_energy_and_motion": "Al 98%"}, {"frequency_cm-1": 365, "symmetry": "E1u", "allowed_in": "infrared", "gruneisen_parameter": 1.66, "slope_cm-1_per_GPa": 5.1, "kinetic_energy_and_motion": "Al 89%"}, {"frequency_cm-1": 369, "symmetry": "A2u", "allowed_in": "infrared", "gruneisen_parameter": 1.5, "slope_cm-1_per_GPa": 4.7, "kinetic_energy_and_motion": "Al 81%, Fe 19%"}, {"frequency_cm-1": 375, "symmetry": "B1u", "allowed_in": "neither Raman nor infrared", "gruneisen_parameter": 1.66, "slope_cm-1_per_GPa": 5.3, "kinetic_energy_and_motion": "Al 93%"}, {"frequency_cm-1": 386, "symmetry": "A1g", "allowed_in": "Raman", "gruneisen_parameter": 1.58, "slope_cm-1_per_GPa": 5.2, "kinetic_energy_and_motion": "Al 100%"}, {"frequency_cm-1": 386, "symmetry": "B2u", "allowed_in": "neither Raman nor infrared", "gruneisen_parameter": 1.48, "slope_cm-1_per_GPa": 4.8, "kinetic_energy_and_motion": "Al 89%"}, {"frequency_cm-1": 394, "symmetry": "A2u", "allowed_in": "infrared", "gruneisen_parameter": 1.57, "slope_cm-1_per_GPa": 5.2, "kinetic_energy_and_motion": "Al 67%, Fe 33%"}, {"frequency_cm-1": 402, "symmetry": "E2g", "allowed_in": "Raman", "gruneisen_parameter": 1.52, "slope_cm-1_per_GPa": 5.2, "kinetic_energy_and_motion": "Al 83%, Fe 17%"}, {"frequency_cm-1": 414, "symmetry": "B1g", "allowed_in": "neither Raman nor infrared", "gruneisen_parameter": 1.61, "slope_cm-1_per_GPa": 5.6, "kinetic_energy_and_motion": "Al 76%, Fe 24%"}, {"frequency_cm-1": 430, "symmetry": "E2u", "allowed_in": "neither Raman nor infrared", "gruneisen_parameter": 1.49, "slope_cm-1_per_GPa": 5.4, "kinetic_energy_and_motion": "Al 98%"}, {"frequency_cm-1": 435, "symmetry": "E1u", "allowed_in": "infrared", "gruneisen_parameter": 1.55, "slope_cm-1_per_GPa": 5.7, "kinetic_energy_and_motion": "Al 92%"}], "bulk_modulus_GPa": 118, "percent_change_of_axes_for_1_percent_of_volume": {"a": 0.33, "c": 0.34}}, "structure": {"cell": {"a": 7.599, "c": 7.802}, "sites": [["Fe", "2c", "1/3", "2/3", 0.25], ["Fe", "6h", 0.8792, 0.7584, 0.25], ["Al", "2a", 0, 0, 0], ["Al", "6h", 0.5319, 0.0638, 0.25], ["Al", "12k", 0.1981, 0.3962, 0.0514]], "relaxed_in": "r²SCAN", "starting_structure": "a guess, made by putting other elements into another crystal's structure, and relaxing or resizing it with learned potentials"}, "ground_state": {"method": "r²SCAN", "program": "dft", "energy_above_hull_meV_per_atom": 14, "magnetic_order": "antiferromagnetic"}, "notes_on_the_results": {"notes": ["If it's really a metal, free electrons largely hide the infrared lines.", "Its harmonic spectrum, by frozen waves, has a mode of 36i cm⁻¹ at M, so the crystal may distort at 0 K, and all of this is for the undistorted structure. r²SCAN can invent an imaginary mode in a magnetic metal: in our test it gave a stable ferromagnet (hcp Co) a large one, in two programs."]}, "run_times": {"this_property": ["r²SCAN relaxation in a fixed cell, 5 runs (28 atoms, 7×7×7 k-mesh, spin-polarised): from 52 s (1 step) to 2.2 min (4 steps) on 16 vCPUs (AMD EPYC), summing to 7.3 min.", "r²SCAN finite-difference Γ-point phonons with their ground state, 3 runs (28 atoms, 7×7×7 k-mesh, spin-polarised): 34 to 39 min each on 16 vCPUs (AMD EPYC), summing to 1.8 h.", "Together these used 31 vCPU-hours."]}}